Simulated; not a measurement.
{"formula": "KPb", "space_group": "I4_1/acd", "property": "orbital make-up of the electronic states", "method": {"name": "r²SCAN, with Löwdin's projections of the states", "program": "our DFT code", "known_error": "In our tests on 61 crystals, our DFT code and VASP agreed within 0.05 eV on a centre and 1 point on a share nine times in ten, but another choice of orbitals often changes a share by 10 to 60% of itself, and typically moves a centre by 0.1 eV, or by 0.3 for an early metal's d and 0.7 for a metal's p."}, "notes": ["Our DFT code projects the states on free atoms' orbitals, made orthogonal by Löwdin's method, and our own script averages over energy, so counts and shares are approximate.", "A shell's centre is the mean energy of the middle 80% of its filled states, over all its element's atoms, and its marks are the means around their 10% and 90% points. Its count includes its share of the bonds, so a formally empty shell has one too.", "Energies are from the valence-band top, and states are counted down to −17 eV. A shell may have gaps between its marks, so its centre is a mean and needn't be a level. Weight in a distant band can pull a mark far out, and the centre too.", "The shares of the highest filled and the lowest empty state are means over any states that are degenerate with them. Those within 0.3 eV can differ, since a flatter band nearby can outweigh that state.", "These states are calculated without spin–orbit coupling, which would split Pb 6p."], "caution": "Some of these results are doubtful; see the notes after them.", "values": {"filled_shells": {"K 3p": {"electrons_per_atom": 6.0, "centre_eV": -15.43, "lower_mark_eV": -15.6, "upper_mark_eV": -15.3}, "Pb 6s": {"electrons_per_atom": 1.7, "centre_eV": -7.85, "lower_mark_eV": -10.2, "upper_mark_eV": -5.6}, "Pb 6p": {"electrons_per_atom": 2.9, "centre_eV": -1.27, "lower_mark_eV": -5.2, "upper_mark_eV": -0.5}}, "shares_within_0.3_eV_of_the_valence_band_top_percent": {"Pb 6p": 92, "Pb 6s": 3, "the rest": 5}, "shares_within_0.3_eV_of_the_conduction_band_bottom_percent": {"Pb 6p": 50, "Pb 6s": 10, "the rest": 40}, "shares_of_the_highest_filled_state_percent": {"Pb 6p": 96, "Pb 6s": 1, "the rest": 4}, "shares_of_the_lowest_empty_state_percent": {"Pb 6p": 38, "Pb 6s": 14, "the rest": 48}}, "structure": {"origin_choice": 2, "cell": {"a": 11.614, "c": 19.024}, "sites": [["K", "16e", 0.1315, 0, 0.25], ["K", "16f", 0.1234, 0.3734, 0.125], ["Pb", "32g", 0.063, 0.1317, 0.4332]], "relaxed_in": "r²SCAN", "starting_structure": "a measured one from the Crystallography Open Database"}, "ground_state": {"method": "r²SCAN", "program": "our DFT code", "energy_above_hull_meV_per_atom": 0, "magnetic_order": "none"}, "notes_on_the_results": {"notes": ["The highest energy at which K 3p holds most of the states is −15.27 eV, and the next band begins 4.90 eV above that.", "The rest of the states lies in shells that aren't named, such as most elements' outer s, or in no orbital, as between the atoms. At the conduction-band bottom it is so large that the named shells are a poor description. Most metals' empty p shells aren't projected on, so their neighbours' counts and shares take in part of that weight.", "The remaining notes are on the crystal's structure and ground state.", "Spin–orbit coupling narrows the gap in r²SCAN little, if at all. In our tests on such compounds of Pb, Bi or Po, that gap was typically 20 to 30% narrower than HSE06's, which may itself be too wide."]}, "run_times": {"this_property": ["Our DFT code, r²SCAN single point with density of states (32 atoms, 3×3×3 k-mesh, 6×6×6 k-mesh for the density of states): 1.9 min on 16 vCPUs (AMD EPYC)."]}}